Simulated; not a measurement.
{"material": "amorphous SiO₂/largely crystalline HfO₂ with an oxide layer of 75% Ra and 25% Y", "family": "dipole layers between amorphous silica and largely crystalline hafnia", "design": {"dopant": "Ra", "codopant": "Y", "share": 25}, "added_cations_1e14_per_cm2": {"Ra": 5.44, "Y": 1.81}, "method": "Learned potentials made this structure. NEP89 quenched the two films, and PET-MAD relaxed them, and then, with every mass set to 25 u, melted the middle of the stack at 5000 K, held it at 3200 K for 4.5 ps, cooled it to 1400 K in 9 ps and then to 100 K, and relaxed it. r²SCAN at 500 eV (PAW, Γ point, dipole correction) then relaxed it for up to 12 steps, towards 0.12 eV/Å. Atoms tagged 0 stayed where the potentials put them, and those tagged 2 moved as one body. The undoped stacks' and crystalline oxides' values were calculated beforehand in the DFT code, with the same PAW files. A threshold shift is the vacuum step of a blank, which is the same stack with a layer of HfO₂, less this stack's.", "check_against_measurements": "This method missed its check: for six elements, differences between mean shifts were 0.32 V off, where 0.25 was allowed and predicting no change gives 0.44. That supports a large change's direction, and not its size. The other quantities are unchecked. No measured shift was compared for Ra. Measured with Y alone, in other stacks: −0.14 V for 0.1 nm of its oxide, and −0.22 V for 0.7 nm (Zheng et al., IEEE Transactions on Electron Devices, 2022).", "limits": "There is no silicon channel, gate metal or fixed charge, and the layer was put at the interface by hand. The potentials have no explicit long-range electrostatics. PET-MAD's energies favour large dipoles more than r²SCAN's do, so it probably exaggerates differences between layers. The slab's free faces can set its gap. The melt's height is fixed by an assumed volume for each oxide, which the added thickness mostly repeats.", "note": "This is one small glass. Its step scatters from glass to glass by 0.6 to 1.2 V, depending on the layer, so only the mean of many is a prediction. A state's shares are as the DFT code divides it among the atoms, and another division would give other shares.", "zero_of_the_shifts": "The blank only adds HfO₂ to HfO₂, which should shift nothing, yet its vacuum step lies 0.26 ± 0.05 V from that of the stack with no layer, for an unknown cause. So the zero of these shifts is unsure by about that much, and those from the blank were mostly more negative than the measured ones.", "threshold_shift_of_all_cells_V": {"mean": -0.952, "standard_error": 0.089, "cells": 128, "mean_from_the_stack_with_no_layer": -0.687}, "r2SCAN": {"vacuum_step_hafnia_less_silica_eV": -1.356, "slab_gap_eV": 3.918, "highest_filled_state_shares": {"O": 0.93, "Si": 0.01, "Hf": 0.02, "Ra": 0.04, "Y": 0.0}, "lowest_empty_state_shares": {"O": 0.43, "Si": 0.0, "Hf": 0.57, "Ra": 0.01, "Y": 0.0}, "threshold_shift_V": 0.44, "largest_force_left_eV_per_angstrom": 0.109, "dopants": {"Ra": {"effective_coordination_number": 6.58, "oxygen_bond_angstrom": 2.847, "share_of_its_oxygens_on_Si": 0.37, "share_of_its_oxygens_on_Hf": 0.86}, "Y": {"effective_coordination_number": 4.72, "oxygen_bond_angstrom": 2.219, "share_of_its_oxygens_on_Si": 0.89, "share_of_its_oxygens_on_Hf": 0.33}}, "Si_O_Si_bridges": 39, "oxygens_on_one_Si": 18, "O_O_bonds": 0}, "structure_from_the_learned_potentials": {"cell_angstrom": [10.5, 10.5, 30.0], "elements": "O O O O O O O O O O Si O O Si O Si O Si Si Si O O Si O Si Si O O O O O O O O O Si Si Si Si O O O O Si Si Si Si O O O O O O Si O Si Si Si O Si Si O O O Si O O O O O O O O O Hf O O Hf O O O O Hf Hf O Hf Hf O O O O O O O Hf Hf Hf O O O Hf O O O O Hf O O O O O Hf Hf O O O O Hf O O O Hf Hf O O Hf Hf O O O Hf O Hf O O Hf Hf O Hf O Hf O O O Ra Ra O O Ra O O Y O O Ra O Y O Ra O Ra", "tags": "11111101011001100110110011000111111010000000110010101101010001010100000021221212222211112112111112211221111222121222221121212211222221111121221111111111111111111", "positions_angstrom": [[4.436, 3.278, 11.989], [7.152, 6.462, 13.042], [8.547, 9.756, 10.102], [9.023, 3.276, 13.001], [10.275, 4.813, 10.637], [9.544, 4.157, 17.628], [4.453, 9.65, 6.773], [0.511, 10.338, 10.85], [8.537, 1.467, 6.324], [2.167, 4.053, 11.16], [3.769, 2.304, 13.139], [7.376, 3.233, 5.012], [0.946, 4.693, 7.013], [5.767, 1.651, 15.702], [6.062, 0.091, 10.628], [6.876, 3.673, 8.935], [5.668, 2.308, 6.536], [7.544, 10.24, 11.242], [0.882, 3.575, 10.334], [7.638, 4.477, 6.052], [7.609, 4.597, 10.035], [6.97, 2.124, 9.402], [7.037, 1.801, 5.797], [3.736, 7.984, 8.832], [10.224, 4.248, 16.177], [10.048, 10.14, 9.585], [4.227, 7.091, 6.425], [0.634, 2.072, 6.605], [2.06, 8.692, 6.907], [10.408, 1.111, 13.2], [5.982, 0.048, 15.791], [2.639, 3.139, 13.984], [8.184, 1.043, 11.999], [10.458, 2.373, 10.894], [3.735, 5.594, 12.846], [10.15, 5.696, 7.037], [3.633, 4.673, 11.525], [1.544, 3.213, 7.343], [5.978, 0.838, 9.184], [6.539, 0.26, 5.42], [0.088, 8.867, 8.739], [5.784, 6.479, 8.402], [7.687, 3.846, 7.55], [4.573, 2.698, 7.662], [7.14, 7.371, 11.732], [4.783, 6.912, 9.6], [0.469, 8.68, 7.157], [9.09, 5.178, 5.912], [8.52, 6.785, 10.922], [5.279, 3.87, 8.577], [5.78, 7.449, 10.799], [10.352, 9.984, 6.381], [5.129, 2.138, 17.157], [9.527, 2.015, 12.144], [9.738, 0.863, 8.512], [1.177, 7.319, 13.392], [5.798, 6.813, 6.795], [8.956, 5.517, 9.982], [4.536, 1.378, 8.618], [9.944, 0.983, 6.911], [3.575, 8.362, 7.243], [7.312, 8.947, 12.212], [6.461, 5.6, 5.966], [3.141, 0.948, 12.504], [6.073, 9.755, 6.636], [4.767, 1.853, 14.394], [9.519, 5.755, 8.53], [6.605, 8.215, 6.484], [3.15, 3.108, 7.002], [6.627, 10.364, 8.052], [1.504, 2.949, 8.93], [10.481, 7.232, 6.64], [4.629, 1.354, 23.171], [6.662, 8.404, 20.247], [1.127, 8.076, 24.561], [1.124, 9.33, 22.978], [8.834, 10.129, 15.73], [6.376, 5.491, 23.46], [9.179, 5.125, 15.298], [1.129, 6.604, 23.173], [6.375, 4.116, 24.931], [8.123, 9.332, 22.978], [9.876, 5.493, 23.461], [4.628, 2.824, 24.562], [0.992, 6.124, 18.701], [2.69, 5.402, 17.693], [1.458, 10.363, 12.679], [8.892, 9.069, 18.326], [8.126, 6.607, 23.17], [8.235, 6.04, 19.107], [7.142, 2.839, 19.802], [1.13, 4.078, 22.981], [4.612, 5.741, 18.772], [10.463, 2.714, 15.717], [7.464, 9.616, 17.034], [5.686, 1.598, 19.072], [4.726, 7.879, 18.468], [2.878, 1.676, 24.988], [2.876, 4.117, 24.939], [4.517, 2.918, 20.085], [8.388, 2.524, 21.22], [9.872, 1.678, 24.988], [2.878, 6.928, 24.988], [6.398, 5.571, 21.36], [7.307, 0.508, 18.473], [9.951, 5.067, 19.359], [1.207, 4.977, 16.105], [6.376, 9.368, 24.936], [8.127, 1.359, 23.162], [4.627, 6.606, 23.169], [2.994, 0.072, 21.326], [9.874, 0.242, 23.461], [4.668, 4.818, 20.629], [6.375, 6.925, 24.988], [9.876, 6.927, 24.987], [4.633, 9.331, 22.976], [4.624, 4.079, 22.98], [2.876, 0.242, 23.461], [1.826, 10.098, 14.664], [3.84, 5.151, 16.005], [1.126, 1.354, 23.178], [4.71, 9.664, 20.916], [4.628, 8.076, 24.56], [2.356, 3.618, 18.328], [2.877, 9.369, 24.93], [8.126, 2.826, 24.557], [8.182, 9.838, 20.103], [9.918, 3.319, 20.365], [8.127, 4.084, 22.975], [6.381, 1.675, 24.985], [8.126, 8.076, 24.562], [9.875, 4.119, 24.932], [6.379, 0.239, 23.46], [2.922, 5.294, 21.302], [9.359, 0.742, 21.08], [2.606, 5.13, 14.443], [7.967, 6.884, 20.876], [6.406, 0.434, 21.146], [1.126, 2.827, 24.565], [7.092, 2.527, 15.501], [2.877, 5.489, 23.465], [9.872, 9.369, 24.933], [9.293, 8.375, 20.828], [4.026, 7.92, 20.352], [0.327, 8.377, 16.349], [6.797, 5.094, 16.8], [9.735, 5.785, 21.307], [4.041, 5.618, 10.258], [4.388, 8.695, 14.182], [3.085, 7.618, 17.537], [1.909, 8.38, 12.404], [9.224, 5.547, 13.192], [2.245, 7.199, 14.665], [4.718, 10.182, 18.929], [1.915, 2.518, 20.701], [0.999, 5.701, 13.096], [8.91, 1.572, 14.824], [10.175, 7.708, 13.815], [1.373, 7.956, 20.686], [6.241, 7.965, 17.098], [2.34, 1.698, 16.348]]}, "structure_after_r2SCAN": {"cell_angstrom": [10.5, 10.5, 30.0], "elements": "O O O O O O O O O O Si O O Si O Si O Si Si Si O O Si O Si Si O O O O O O O O O Si Si Si Si O O O O Si Si Si Si O O O O O O Si O Si Si Si O Si Si O O O Si O O O O O O O O O Hf O O Hf O O O O Hf Hf O Hf Hf O O O O O O O Hf Hf Hf O O O Hf O O O O Hf O O O O O Hf Hf O O O O Hf O O O Hf Hf O O Hf Hf O O O Hf O Hf O O Hf Hf O Hf O Hf O O O Ra Ra O O Ra O O Y O O Ra O Y O Ra O Ra", "tags": "11111101011001100110110011000111111010000000110010101101010001010100000021221212222211112112111112211221111222121222221121212211222221111121221111111111111111111", "positions_angstrom": [[4.304, 3.351, 12.097], [6.93, 6.441, 12.952], [8.483, 9.721, 10.021], [8.901, 3.227, 12.978], [10.214, 4.732, 10.584], [9.104, 4.098, 17.698], [4.453, 9.65, 6.773], [0.393, 10.339, 10.881], [8.537, 1.467, 6.324], [2.141, 4.189, 11.087], [3.525, 2.338, 13.144], [7.376, 3.233, 5.012], [0.946, 4.693, 7.013], [5.421, 1.674, 15.737], [6.049, 0.094, 10.617], [6.876, 3.673, 8.935], [5.668, 2.308, 6.536], [7.533, 10.213, 11.207], [0.876, 3.578, 10.339], [7.638, 4.477, 6.052], [7.579, 4.616, 10.024], [6.976, 2.123, 9.384], [7.037, 1.801, 5.797], [3.736, 7.984, 8.832], [9.766, 4.103, 16.229], [10.002, 10.122, 9.583], [4.227, 7.091, 6.425], [0.634, 2.072, 6.605], [2.06, 8.692, 6.907], [10.305, 1.073, 13.286], [5.541, 0.072, 15.869], [2.293, 3.138, 13.87], [8.189, 1.017, 11.937], [10.583, 2.354, 11.021], [3.477, 5.649, 12.956], [10.15, 5.696, 7.037], [3.564, 4.763, 11.607], [1.544, 3.213, 7.343], [5.978, 0.838, 9.184], [6.539, 0.26, 5.42], [0.088, 8.867, 8.739], [5.784, 6.479, 8.402], [7.687, 3.846, 7.55], [4.573, 2.698, 7.662], [7.099, 7.406, 11.705], [4.802, 6.945, 9.607], [0.469, 8.68, 7.157], [9.09, 5.178, 5.912], [8.492, 6.774, 10.936], [5.279, 3.87, 8.577], [5.817, 7.585, 10.703], [10.352, 9.984, 6.381], [4.792, 2.266, 17.162], [9.526, 1.992, 12.17], [9.738, 0.863, 8.512], [0.765, 7.287, 13.443], [5.798, 6.813, 6.795], [8.941, 5.521, 9.986], [4.536, 1.378, 8.618], [9.944, 0.983, 6.911], [3.575, 8.362, 7.243], [7.354, 8.952, 12.209], [6.461, 5.6, 5.966], [2.996, 0.976, 12.457], [6.073, 9.755, 6.636], [4.417, 1.946, 14.473], [9.519, 5.755, 8.53], [6.605, 8.215, 6.484], [3.15, 3.108, 7.002], [6.627, 10.364, 8.052], [1.504, 2.949, 8.93], [10.481, 7.232, 6.64], [3.991, 1.409, 23.179], [6.066, 8.405, 20.131], [0.489, 8.13, 24.569], [0.486, 9.384, 22.985], [8.379, 10.064, 15.725], [5.738, 5.546, 23.468], [8.715, 4.954, 15.342], [0.491, 6.659, 23.181], [5.737, 4.171, 24.938], [7.485, 9.386, 22.986], [9.238, 5.548, 23.468], [3.99, 2.879, 24.57], [0.443, 6.181, 18.628], [2.178, 5.437, 17.659], [1.35, 10.354, 12.736], [8.445, 9.146, 18.394], [7.488, 6.662, 23.178], [7.684, 6.032, 19.1], [6.652, 2.878, 19.788], [0.492, 4.133, 22.989], [4.097, 5.767, 18.81], [9.983, 2.545, 15.845], [7.02, 9.608, 17.062], [5.155, 1.649, 19.091], [4.284, 7.818, 18.535], [2.24, 1.731, 24.996], [2.238, 4.172, 24.947], [4.01, 2.934, 20.174], [7.851, 2.594, 21.234], [9.234, 1.733, 24.996], [2.24, 6.983, 24.996], [5.764, 5.622, 21.372], [6.733, 0.482, 18.51], [9.427, 5.118, 19.362], [0.765, 4.802, 16.09], [5.738, 9.423, 24.944], [7.489, 1.414, 23.17], [3.989, 6.661, 23.177], [2.335, 0.112, 21.354], [9.236, 0.296, 23.469], [4.041, 4.837, 20.66], [5.737, 6.98, 24.995], [9.238, 6.982, 24.994], [3.995, 9.386, 22.984], [3.986, 4.134, 22.987], [2.238, 0.297, 23.468], [1.705, 10.098, 14.692], [3.388, 5.141, 16.019], [0.488, 1.409, 23.185], [4.048, 9.757, 20.901], [3.99, 8.13, 24.568], [1.963, 3.7, 18.397], [2.239, 9.424, 24.937], [7.488, 2.88, 24.565], [7.598, 9.866, 20.134], [9.382, 3.393, 20.424], [7.489, 4.138, 22.983], [5.743, 1.73, 24.993], [7.488, 8.131, 24.57], [9.237, 4.174, 24.94], [5.741, 0.294, 23.468], [2.302, 5.357, 21.316], [8.764, 0.784, 21.126], [2.2, 5.094, 14.419], [7.364, 6.89, 20.853], [5.795, 0.437, 21.185], [0.488, 2.882, 24.573], [6.79, 2.462, 15.486], [2.239, 5.544, 23.473], [9.234, 9.424, 24.941], [8.65, 8.396, 20.901], [3.42, 8.004, 20.343], [-0.014, 8.42, 16.402], [6.35, 4.894, 16.904], [9.124, 5.829, 21.318], [4.122, 5.685, 10.379], [4.015, 8.478, 14.629], [2.683, 7.682, 17.491], [1.526, 8.342, 12.49], [8.89, 5.473, 13.287], [1.759, 7.121, 14.763], [4.085, 10.37, 18.971], [1.337, 2.534, 20.708], [0.65, 5.678, 13.065], [8.545, 1.449, 14.736], [9.76, 7.613, 13.9], [0.763, 7.965, 20.716], [5.746, 8.0, 17.094], [2.017, 1.802, 16.299]]}, "run_times": ["melt and quench of 2 cells with the learned potential PET-MAD, 64 runs (161 atoms): 4,298 to 8,013 s each on 4 vCPUs (AMD EPYC).", "r²SCAN relaxation, 128 runs (161 atoms): 317 to 2,439 s each on 16 vCPUs (AMD EPYC, Intel Xeon).", "HSE06 single point, 4 runs (161 atoms): 705 to 939 s each on 16 vCPUs (AMD EPYC, Intel Xeon)."]}